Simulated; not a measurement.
{"formula": "Zr6FeAl2", "space_group": "P-62m", "property": "phonon-limited electrical resistivity", "method": {"name": "An attempt at harmonic phonons and their coupling to each spin's electrons by linear response in PBEsol, without spin–orbit coupling", "program": "dft", "known_error": "It leaves out magnons and disorder of the spins, and in our tests it gave 0.24 to 0.79 times the measured resistivities of seven magnets that are ordered at 300 K, and Fe's current a polarisation of 21%, against 77% measured in a film (arXiv:2412.20531)."}, "notes": ["It's in PBEsol since we don't run r²SCAN's linear response on magnets.", "The remaining notes are on the crystal's structure and ground state.", "r²SCAN puts the magnetic metals Cr, Fe and Co too low in energy beside many of their compounds, so one that has been made can seem unstable, most of all where that element is among its competing phases.", "A non-collinear magnetic order, of which none was calculated, may be lower.", "r²SCAN can give a metal moments that are too large, or that the real one lacks, and can choose the wrong order."], "values": {"resistivity_300K_microohm_cm": null}, "structure": {"cell": {"a": 7.952, "c": 3.332}, "sites": [["Zr", "3f", 0.3975, 0, 0], ["Zr", "3g", 0.7493, 0, 0.5], ["Fe", "1a", 0, 0, 0], ["Al", "2d", "1/3", "2/3", 0.5]], "relaxed_in": "r²SCAN", "starting_structure": "a measured one from the Crystallography Open Database"}, "ground_state": {"method": "r²SCAN", "program": "dft", "energy_above_hull_meV_per_atom": 40, "magnetic_order": "antiferromagnetic"}, "notes_on_the_results": {"notes": ["No value is given. PBEsol loses its moments, so the response would be of another state than the ground state's. Either state may be the real one."]}, "run_times": {"this_property": ["PBEsol single point, 2 runs (18 atoms): 30 s (36 k-points, spin-polarised) and 60 s (270 k-points) on 4 vCPUs (AMD EPYC).", "PBEsol single point (18 atoms, 270 k-points, spin-polarised): 25 s on 16 vCPUs (AMD EPYC).", "PBEsol relaxation (18 atoms, 108 k-points, 5 steps): 17 s on 16 vCPUs (AMD EPYC).", "Together these used 17 vCPU-minutes."]}}